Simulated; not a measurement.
{"formula": "V5Sb", "space_group": "Cmmm", "property": "relaxed structure and formation energy", "method": {"name": "r²SCAN", "program": "dft", "known_error": "On magnetic metals in our tests, it missed measured formation enthalpies by 0.08 eV per atom and volumes by 2% on average. Its competing phases and elements may have used any of our builds. Put on one zero, their energies agreed within 0.13 meV per atom in nine of ten, but about one magnetic run in fifty ended in another state."}, "notes": ["A learned potential took the relaxation's first steps, and DFT finished it. No distortion of lower symmetry was looked for, except any that an order of spins or orbitals brings, so the crystal may be unstable against one.", "The values with spin–orbit coupling rest on a further run, with no atom moved and the spins started along c. All the others leave it out.", "The hull is built from a list of measured and predicted phases of these elements, in the same method. Most of those were relaxed by a learned potential and then loosely by DFT, which in a few left the potential's cell as it was.", "In our tests the cohesive energies of 22 transition metals missed by 0.4 eV per atom on average, and a compound carries its elements' errors in proportion.", "The states at the Fermi level are averaged over about 0.1 eV.", "A label such as V1 counts that element's sites, in the structure's order.", "The formation energy is relative to bcc V and rhombohedral Sb.", "Our list of phases has no other structure of this formula, so none was compared."], "caution": "Some of these results are doubtful; see the notes after them.", "structure": {"cell": {"a": 4.269, "b": 12.481, "c": 3.265}, "sites": [["V", "2a", 0, 0, 0], ["V", "4i", 0, 0.322, 0], ["V", "4j", 0, 0.163, 0.5], ["Sb", "2c", 0.5, 0, 0.5]], "relaxed_in": "r²SCAN", "before_relaxation": {"source": "a calculated one from the Alexandria database", "space_group": "Cmmm", "cell": {"a": 4.312, "b": 12.518, "c": 3.257}, "sites": [["V", "2a", 0, 0, 0], ["V", "4i", 0, 0.3211, 0], ["V", "4j", 0, 0.1637, 0.5], ["Sb", "2c", 0.5, 0, 0.5]]}}, "values": {"formation_energy_eV_per_atom": -0.103, "energy_above_hull_meV_per_atom": 83, "cohesive_energy_eV_per_atom": 4.42, "band_gap_eV": 0.0, "states_at_fermi_level_per_eV_per_atom": 0.73, "unenhanced_sommerfeld_coefficient_mJ_per_K2_per_mol_of_atoms": 1.72, "density_g_per_cm3": 7.19, "volume_Å3_per_atom": 14.5, "magnetic_order": "ferrimagnetic", "kind_of_order_is_decided_in_this_method": false, "net_moment_μB_per_formula_unit": 0.63, "formation_energy_with_spin_orbit_eV_per_atom": -0.101, "band_gap_with_spin_orbit_eV": 0.0, "states_at_fermi_level_with_spin_orbit_per_eV_per_atom": 0.74, "dimensions_of_bonding": 3, "is_polar": false, "nearest_neighbours_Å": {"V–V": 2.57, "V–Sb": 2.69}, "neighbours": {"V1": "10 V (4 at 2.61, 4 at 3.08 and 2 at 3.26 Å) and 4 Sb at 2.69 Å", "V2": "12 V at 2.57 to 3.26 Å and 2 Sb at 2.76 Å", "V3": "12 V (8 at 2.57 to 2.69 and 4 at 3.04 to 3.26 Å) and 2 Sb at 2.95 Å", "Sb": "12 V (4 at 2.69, 4 at 2.76 and 4 at 2.95 Å)"}, "shortest_distances_of_other_pairs_Å": {"Sb–Sb": 3.26}, "lowest_mixture_of_other_formulas": [{"formula": "V3Sb", "space_group": "Pm-3n", "share_of_atoms": 0.667, "formation_energy_eV_per_atom": -0.278, "structure_is_from": "the Materials Project"}, {"formula": "V", "share_of_atoms": 0.333}], "energy_above_that_mixture_meV_per_atom": 83}, "notes_on_the_results": {"notes": ["The magnetic order is undecided, since the lowest states are too close to rank with confidence. DFT often gives a metal weak moments that the real one lacks, so this one's may not be real."]}, "run_times": {"relaxation_and_ground_state": ["The learned potential PET-OMat, first guess at the structure, which DFT may not use (6 atoms): 10 s on 4 vCPUs (AMD EPYC).", "r²SCAN single point (6 atoms, 96 k-points, spin-polarised): 19 s on 4 vCPUs (Intel Xeon).", "r²SCAN relaxation, 2 runs (spin-polarised): 18 s (6 atoms, 432 k-points, 8 steps) and 22 s (12 atoms, 224 k-points, 6 steps) on 16 vCPUs (Intel Xeon).", "r²SCAN single point, 20 runs: from 5 s (6 atoms, 384 k-points, light settings) to 60 s (12 atoms, 192 k-points, spin-polarised, light settings) on 4 vCPUs (Intel Xeon), summing to 8.0 min.", "r²SCAN single point, 12 runs (12 atoms, spin-polarised): from 9 s (192 k-points, light settings) to 37 s (480 k-points) on 16 vCPUs, summing to 4.2 min.", "r²SCAN single point with band energies (6 atoms, 960 k-points, bands at 400 k-points, spin-polarised): 27 s on 16 vCPUs (Intel Xeon).", "r²SCAN single point with density of states (6 atoms, 256 k-points, 2,048-point k-mesh for the density of states, spin-polarised): 11 s on 16 vCPUs (Intel Xeon).", "r²SCAN+SOC single point with density of states (6 atoms, 256 k-points, 2,048-point k-mesh for the density of states): 33 s on 16 vCPUs (Intel Xeon).", "Together these used 2.2 vCPU-hours."]}}